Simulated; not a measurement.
{"formula": "PbScPuO6", "space_group": "P-31c", "property": "effective masses", "method": {"name": "r²SCAN without spin–orbit coupling or phonons, as the bare bands' conductivity masses, averaged over each edge's carriers at 300 K", "program": "The DFT code and BoltzTraP2 26.3.1", "known_error": "We have no test on magnets or on bands as narrow as its electrons', whose masses depend strongly on the functional, and whose real carriers often hop as small polarons."}, "notes": ["A carrier's mass is the harmonic mean over directions.", "The distance to the next band is the least at one k-point, among the states within 0.1 eV of the edge.", "The masses are averaged over magnetic domains.", "The moments are held in their order, which a real crystal may have lost at 300 K. Another order, even of nearly the same energy, can halve or double a heavy mass.", "In reality an actinide's 5f bands are much changed by spin–orbit coupling and by correlation, which are left out, so the figures for any edge that is made of them are only a rough guide.", "The remaining notes are on the crystal's structure and ground state.", "A partly filled 5f shell has several states in r²SCAN, and a calculation can end in one that is up to 0.1 eV per atom above the lowest, with another gap and another ranking of the magnetic orders.", "r²SCAN puts the filled 5f levels of plutonium too high and the empty ones too low, so the real gap may be much wider than r²SCAN's, as it was by 1.5 to 2 eV in our tests of three dioxides.", "With spin–orbit coupling a gap in r²SCAN is usually too narrow, so it needn't be nearer the real one than the gap without.", "r²SCAN can choose the wrong magnetic order, or give one to a crystal that really has none."], "caution": "The crystal's structure or ground state is in some doubt; see the notes after the results.", "structure": {"cell": {"a": 5.531, "c": 10.352}, "sites": [["Pb", "2b", 0, 0, 0], ["Sc", "2c", "1/3", "2/3", 0.25], ["Pu", "2d", "2/3", "1/3", 0.25], ["O", "12i", 0.0151, 0.3773, 0.6458]], "relaxed_in": "r²SCAN", "starting_structure": "a calculated one from the Alexandria database"}, "values": {"electron_mass_mₑ": 9.1, "electron_masses_by_direction_mₑ": {"in the ab plane": 15, "along c": 5.2}, "electron_density_of_states_mass_mₑ": 5.5, "effective_density_of_conduction_states_at_300_K_per_cm3": 3.2e+20, "distance_to_the_next_conduction_band_of_its_spin_eV": 0.0, "hole_mass_mₑ": 3.0, "hole_masses_by_direction_mₑ": {"in the ab plane": 19, "along c": 1.1}, "hole_density_of_states_mass_mₑ": 7.9, "effective_density_of_valence_states_at_300_K_per_cm3": 5.5e+20, "distance_to_the_next_valence_band_of_its_spin_eV": 0.0}, "ground_state": {"method": "r²SCAN", "program": "dft", "energy_above_hull_meV_per_atom": 69, "magnetic_order": "antiferromagnetic"}, "notes_on_the_results": {"notes": ["The magnetic cell is twice as large as the crystal's primitive cell. That folds the bands, so the next band can be the same one, brought from another wavevector.", "The remaining notes are on the crystal's structure and ground state.", "The ground state's moments on plutonium are the spins alone, without the orbital moments that spin–orbit coupling brings. The real moments on plutonium, and their order, may be quite different, or they may vanish.", "The ground state's band edges weren't searched for again with spin–orbit coupling, so its gap with that may be too wide."]}, "run_times": {"this_property": ["r²SCAN single point with band energies, 9 runs (36 atoms, 96 k-points, spin-polarised): from 2.0 min (bands at 36 k-points) to 16 min (bands at 223 k-points) on 16 vCPUs, summing to 43 min.", "BoltzTraP2, band interpolation and Boltzmann transport (36 atoms, 36 bands, 490 irreducible k-points): 8 s on 4 vCPUs (Intel Xeon).", "Together these used 12 vCPU-hours."]}}